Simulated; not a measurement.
{"formula": "LiCa2Zn2P3", "space_group": "P6_3/mmc", "property": "refractive index and optical absorption", "method": {"name": "r²SCAN by independent particles, moved to HSE06's gap, without excitons, local fields, phonons or spin–orbit coupling", "program": "dft", "known_error": "In our tests on 54 crystals with direct gaps over 1.2 eV, it missed the refractive index measured below the gap by 3% on average, while Abbe numbers were about a quarter too high, and absorption near the edge was often only half the measured."}, "notes": ["The onsets share the error of HSE06's gap. In our tests on 150 semiconductors to which it gave 1 to 4 eV, HSE06 missed the measured gap by 0.3 eV on average, and was up to about 1 eV too narrow in ionic ones.", "The remaining notes are on the crystal's structure and ground state.", "The gap in r²SCAN is typically 20 to 30% too narrow, by our tests."], "caution": "Some of these results are doubtful; see the notes after them.", "structure": {"cell": {"a": 4.089, "c": 21.061}, "sites": [["Li", "2c", "1/3", "2/3", 0.25], ["Ca", "4e", 0, 0, 0.1594], ["Zn", "4f", "1/3", "2/3", 0.5432], ["P", "2d", "1/3", "2/3", 0.75], ["P", "4f", "1/3", "2/3", 0.0758]], "relaxed_in": "r²SCAN", "starting_structure": "a calculated one, made by putting other elements into a structure from the Materials Project or the Crystallography Open Database and relaxing it with the learned potential PET-OMat"}, "values": {"refractive_index_at_long_wavelengths": 2.9, "electronic_permittivity": 8.4, "refractive_index_at_589_nm": 3.24, "refractive_index_at_589_nm_by_polarisation": {"across c": 3.21, "along c": 3.29}, "birefringence_at_long_wavelengths": 0.041, "birefringence_at_589_nm": 0.079, "abbe_number": null, "onset_of_direct_absorption_at_1_per_μm_eV": 2.5, "onset_above_band_gap_eV": 0.9, "onset_of_direct_absorption_at_10_per_μm_eV": 3.0, "direct_absorption_at_589_nm_per_μm": 0.53, "efficiency_of_an_ideal_solar_cell_0.5_μm_thick_by_direct_absorption_percent": 12.3}, "ground_state": {"method": "r²SCAN", "program": "dft", "energy_above_hull_meV_per_atom": 21, "magnetic_order": "none"}, "notes_on_the_results": {"notes": ["Every transition is moved up by 0.52 eV, which makes the least direct gap 1.66 eV, as in HSE06. The band gap in HSE06 is 1.60 eV, and without phonons nothing is absorbed between the two.", "The transition across r²SCAN's least direct gap, at Γ, is forbidden or nearly so: its Kane energy 2|p|²/m is under 0.01 eV. The first transition at that point whose mean Kane energy is 1 eV or more lies 0.34 eV higher.", "Direct absorption that is under 1 per μm, but can still matter in a thick piece, begins at the least direct gap of 1.66 eV.", "Some polarisation reaches 1 per μm at 2.41 eV, and at 2.66 eV all of them do, a spread of 0.24 eV. By axis, it is first reached at 2.41 eV across c and 2.66 eV along c.", "Up to 9 eV, the mean ε₂, smoothed by 0.1 eV, has peaks of 17 at 3.8 eV, 17 at 4.5 eV and 10 at 6.6 eV.", "Light of 589 nm lies above the direct gap, so the index there is the real part of a complex one, which we haven't tested and which can change fast with the wavelength. The mean index rises by 0.3196 from 656 to 486 nm, for an Abbe number of 7.0, which doesn't count, since the crystal absorbs at or near those wavelengths.", "Sunlight (AM1.5G) offers 25.5 mA/cm² above the band gap of 1.60 eV, of which a film 500 nm thick on a mirror, with no reflection at its front, absorbs 10.5 by direct transitions. With only the radiative loss of a perfect absorber with that gap, a film's efficiency would be 12.3%."]}, "run_times": {"this_property": ["HSE06 single point with band energies (16 atoms, 98 k-points, bands at 2 k-points): 52 s on 16 vCPUs (Intel Xeon).", "r²SCAN single point with independent-particle optics (16 atoms, 98 k-points, 142 bands, k·p interpolation between the k-points): 89 s on 4 vCPUs (Intel Xeon).", "r²SCAN single point with independent-particle optics (16 atoms, 98 k-points, 1 k-point for the optics, 43 empty bands): 14 s on 4 vCPUs (AMD EPYC).", "Together these used 21 vCPU-minutes."]}}